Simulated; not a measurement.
{"formula": "TlC3H2Se", "space_group": "P-1", "property": "refractive index and optical absorption", "method": {"name": "r²SCAN by independent particles, moved to HSE06's gap, without excitons, local fields, phonons or spin–orbit coupling", "program": "dft", "known_error": "In our tests on 54 crystals with direct gaps over 1.2 eV, it missed the refractive index measured below the gap by 3% on average, while Abbe numbers were about a quarter too high, and absorption near the edge was often only half the measured."}, "notes": ["Local fields, which are strong in a molecule or a molecular ion, would lower the index most along its bonds, and can halve the birefringence. If p, d or f levels of Tl form a band edge, spin–orbit coupling mixes them, which can brighten a weak or forbidden transition, though not one that parity forbids, and can shrink the spread between polarisations.", "The onsets share the error of HSE06's gap. In our tests on 56 compounds of Tl, Pb or Bi, HSE06 without spin–orbit coupling missed the measured gap by 0.5 eV on average, and was usually too wide.", "Coordinates of k are in the reciprocal axes of the conventional cell.", "The remaining notes are on the crystal's structure and ground state.", "The gap in r²SCAN is typically 20 to 30% too narrow, by our tests.", "With spin–orbit coupling a gap in r²SCAN is usually too narrow, so it needn't be nearer the real one than the gap without."], "caution": "Some of these results are doubtful; see the notes after them.", "values": {"refractive_index_at_long_wavelengths": 2.46, "electronic_permittivity": 6.07, "refractive_index_at_589_nm": 2.82, "refractive_index_at_589_nm_by_polarisation": {"at 34° from a": 2.75, "at 53° from b": 2.77, "at 34° from c": 2.92}, "birefringence_at_long_wavelengths": 0.132, "birefringence_at_589_nm": 0.177, "abbe_number": null, "onset_of_direct_absorption_at_1_per_μm_eV": 2.31, "onset_above_band_gap_eV": 0.17, "onset_of_direct_absorption_at_10_per_μm_eV": 2.67, "direct_absorption_at_589_nm_per_μm": 0, "efficiency_of_an_ideal_solar_cell_0.5_μm_thick_by_direct_absorption_percent": 15.8}, "structure": {"cell": {"a": 6.749, "b": 7.004, "c": 9.885, "alpha": 71.04, "beta": 86.13, "gamma": 88.98}, "sites": [["Tl", "2i", 0.0511, 0.1006, 0.1414], ["Tl", "2i", 0.4837, 0.4019, 0.852], ["C", "2i", 0.0201, 0.519, 0.3531], ["C", "2i", 0.1164, 0.3635, 0.5962], ["C", "2i", 0.1361, 0.3817, 0.4516], ["C", "2i", 0.3615, 0.8668, 0.5905], ["C", "2i", 0.3793, 0.8878, 0.4453], ["C", "2i", 0.4819, 0.9782, 0.6476], ["H", "2i", 0.2088, 0.2561, 0.67], ["H", "2i", 0.2518, 0.7623, 0.6594], ["H", "2i", 0.2423, 0.287, 0.4163], ["H", "2i", 0.2845, 0.7975, 0.4054], ["Se", "2i", 0.0479, 0.5431, 0.1538], ["Se", "2i", 0.4515, 0.9539, 0.8468]], "relaxed_in": "r²SCAN", "starting_structure": "a measured one from the Crystallography Open Database"}, "ground_state": {"method": "r²SCAN", "program": "dft", "energy_above_hull_meV_per_atom": 188, "magnetic_order": "none"}, "notes_on_the_results": {"notes": ["Every transition is moved up by 0.36 eV, which makes the least direct gap 2.14 eV, as in HSE06. That is also its band gap.", "The transition across r²SCAN's least direct gap, at the zone-boundary point k = (0.5, −0.5, 0), is weak: its Kane energy 2|p|²/m is 0.20 eV, as a mean over polarisations. The first transition at that point whose mean Kane energy is 1 eV or more lies 0.76 eV higher.", "Some polarisation reaches 1 per μm at 2.22 eV, and at 2.41 eV all of them do, a spread of 0.20 eV. The first polarisation lies at 35° from b and the last at 41° from c, 82° apart.", "Up to 9 eV, the mean ε₂, smoothed, has peaks of 8.4 at 3.9 eV and 6.3 at 5.3 eV.", "The mean index rises by 0.4259 from 656 to 486 nm, for an Abbe number of 4.3, which doesn't count, since the crystal absorbs at or near those wavelengths.", "Sunlight (AM1.5G) offers 11.7 mA/cm² above the band gap of 2.14 eV, of which a film 500 nm thick on a mirror, with no reflection at its front, absorbs 9.4. With only the radiative loss of a perfect absorber with that gap, a film's efficiency would be 15.8%.", "Spin–orbit coupling, which is left out, narrows the least direct gap by 0.32 eV, and may move the onsets by as much. The absorption at 589 nm could then be much stronger. A solar cell's efficiency could be far from this one."]}, "run_times": {"this_property": ["HSE06 single point with band energies (28 atoms, 24 k-points, bands at 5 k-points): 50 s on 32 vCPUs (Intel Xeon).", "r²SCAN single point with independent-particle optics, 2 runs (28 atoms, 48 k-points): 11 s (1 k-point for the optics, 42 empty bands) and 8.2 min (91 empty bands) on 16 vCPUs (AMD EPYC).", "Together these used 2.7 vCPU-hours."]}}